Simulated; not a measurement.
{"formula": "Ti3ZnO", "space_group": "Cmcm", "property": "pair of antisites", "of": {"defect": "Ti and Zn on each other's sites", "charge": 0}, "method": {"name": "r²SCAN supercell, relaxed in a fixed cell", "program": "dft", "known_error": "It wasn't checked against measurement; in our tests larger cells changed it by up to 0.52 eV, and may change it by more where the two atoms aren't neighbours or leave their sites."}, "notes": ["Two nearby atoms of unlike elements, from among Ti and Zn, were exchanged in a supercell of 50 atoms that repeats every 9.3 Å, and all atoms were relaxed in the fixed cell.", "An element's sites are numbered in the order in which the structure lists them."], "values": {"energy_to_exchange_two_nearby_atoms_eV": 2.3}, "structure": {"cell": {"a": 3.078, "b": 10.456, "c": 8.321}, "sites": [["Ti", "4c", 0, 0.0411, 0.25], ["Ti", "8f", 0, 0.3711, 0.0384], ["Zn", "4c", 0, 0.7488, 0.25], ["O", "4a", 0, 0, 0]], "relaxed_in": "r²SCAN", "starting_structure": "a calculated one from the Open Quantum Materials Database"}, "ground_state": {"method": "r²SCAN", "program": "dft", "energy_above_hull_meV_per_atom": 0, "magnetic_order": "none"}, "notes_on_the_results": {"notes": ["The cheapest pair is Ti1–Zn (2.66 Å), whose exchange takes 2.30 eV.", "The mean distance to the atoms that were nearest to each site goes from 2.12 to 2.33 Å with Zn on Ti1's site (2 O) and from 2.67 to 2.68 Å with Ti on Zn's site (1 Zn and 7 Ti).", "A learned potential (PET-OMat) gave DFT its first guesses, and found no other low minimum by pushing the atoms around this pair, leaving aside any in which it goes back. Also relaxed: Ti2–Zn (2.71 Å), 0.08 eV higher; Ti1–Zn (3.06 Å), 0.11 eV higher; Ti2–Zn (2.66 Å), 0.22 eV higher. Part of that comparison is only on the relaxation's coarser k-points."]}, "run_times": {"this_property": ["The learned potential PET-OMat, relaxations of a supercell with an antisite pair (50 atoms, 4 defect positions): 24 s on 16 vCPUs (AMD EPYC).", "r²SCAN relaxation in a fixed cell, 2 runs (50 atoms, 3×3×3 k-mesh): 5 s (5 steps) and 5 s (6 steps) on one H100 GPU.", "r²SCAN relaxation in a fixed cell, 3 runs (50 atoms, 3×3×3 k-mesh): from 52 s to 63 s (both of those: 5 steps) on 16 vCPUs, summing to 2.8 min.", "r²SCAN single point, 8 runs: from 25 s (10 atoms, 1,200 k-points) to 3.0 min (50 atoms, 3×3×3 k-mesh, spin-polarised) on 16 vCPUs, summing to 14 min.", "r²SCAN single point, 4 runs (50 atoms): from 6 s (3×3×3 k-mesh, spin-polarised) to 9 s (240 k-points) on one H100 GPU, summing to 30 s.", "r²SCAN single point (10 atoms, 135 k-points): 9 s on 4 vCPUs (Intel Xeon Platinum 8488C).", "Together these used 4.5 vCPU-hours and 40 s of an H100.", "Its runs, timed or not, include those on the perfect crystal."]}}